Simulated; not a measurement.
{"what": "The passage of one Al atom through graphene with a single C vacancy whose 3 rim atoms are replaced by N.", "series": ["Metals through graphene with a single C vacancy whose 3 rim atoms are replaced by N (the metal changes)", "Al through openings in graphene (the opening changes)"], "method": "Plane-wave PAW DFT in our DFT code, with a smooth cutoff about 510 eV, Gaussian smearing of 0.05 eV, a dipole correction and a search for lower electronic states at each minimum and top. Structures, and every value that names no other method, are from r²SCAN+rVV10 on a shifted 2×2 k-mesh, at its own lattice constant. The values of HSE06+rVV10, rev-vdW-DF2, RPBE are single points at those structures, and not their own minima or saddles. HSE06's rVV10 has our DFT code's own fitted damping. RPBE has no dispersion. Each value under energies includes the change that r²SCAN+rVV10 gave on a shifted 4×4 k-mesh. The periodic cell is neutral, with one guest, and the sheet free-standing, with no substrate, metal film or field. Energies are static, with no zero-point or thermal terms, and with collinear spin and no spin–orbit coupling.", "search": "The learned potential PET-MAD-S 1.6 proposed the structures: it dropped the atom on up to ten spots of each face (or of one, where they're alike) and put it at 16 random places in the sheet, all within 2.3 Å of the defect's middle, and relaxed 4 ways through, of which 1 had its minima relaxed in DFT. The minima and tops given here were then relaxed in r²SCAN+rVV10, with every atom free and the cell fixed, the tops by a climbing elastic band. The atom was also dropped into the widest channel in r²SCAN+rVV10 itself. The path is the lowest over all those hops, which may be joined through copies by symmetry. Hops that looked far lower than the highest weren't climbed. No path was tried on which the atom stays behind in place of one of the sheet's, so a lower route may exist.", "lab_check": "The barriers are unchecked, as we found no measured one for a metal's passage through a known opening. Against related measurements, mostly on supported sheets or bulk crystals, r²SCAN+rVV10 missed two of our marks. Taking a top under the free atom's energy plus 0.3 eV as passable, it gave 4 of 5 reported outcomes (3 of them inferred with DFT's help), but not the only one that was blocked, Au at bilayer silica. For K on graphene it gave a binding 46% (0.46 eV) stronger, and a height just over 7% lower, than those on graphite, against marks of 25% and 7%. It met our marks on 6 bond lengths in graphene's holes (1.2% off on average; 4 are EXAFS fits of N-doped carbon powders) and on adatoms' sites and magnetism (5 of 6 right, but not Co's site).", "known_errors": "The search can miss a lower path or minimum. A second one, with other random starts and twice the effort, moved 5 of 58 random cases' barriers by over 0.1 eV: one down by 0.4 eV (53%), and four up by 8 to 14%. Another learned potential led DFT to a barrier over 0.1 eV lower in 2 of 27 (by 4 to 5%), and to such a deeper minimum in 1 of 28 (by 7% of its binding). Cells about twice as large moved 10 barriers by 0.05 eV on average (1.5% of their mean, but 45% of the smallest), and their binding energies by up to 7%, though the cases that depend most on the k-mesh weren't among them. In 4 cases VASP, on the same structures, differed by up to 0.02 eV in the barrier (at most 8%) and up to 0.13 eV in the binding energy (29% of that one).", "definitions": "A minimum counts if the guest has pulled none of the sheet's atoms from its place and lies within 3.1 Å of the defect's axis, or else only where no other was found. A landing is the lowest such one that an atom dropped from that side relaxed into, which can lie within the sheet, or at which the proposed paths stopped at over 0.5 Å from the middle on that side, if the way from there has the same top. A barrier is the path's top over that landing, so it leaves out the energy to get away again afterwards. The binding energy is the free atom's and the empty sheet's, less that of the deepest minimum that counts, which needn't lie on the path. A height is over the sheet's middle plane, as that lies about the atom. The solid metal is fcc Al.", "empty_sheet": {"cell": "N3C68", "unstrained_lattice_constant_A": 2.455, "faces_are_alike": true, "widest_straight_channel_radius_to_the_nuclei_A": 1.5, "buckling_A": 0.37, "cell_moment_muB": {"r²SCAN+rVV10": 1.0, "HSE06+rVV10": 1.0, "rev-vdW-DF2": 0.68, "RPBE": 0.87}, "work_function_of_the_upper_face_eV": 4.62, "about": "This is the lowest form that was found from starts near the plain cut. One whose atoms have hopped to other sites could be lower.", "largest_move_as_the_opening_relaxed_A": 0.21}, "free_atom_moment_muB": {"r²SCAN+rVV10": 1.0, "HSE06+rVV10": 1.0, "rev-vdW-DF2": 1.0, "RPBE": 1.0}, "outcome": "In r²SCAN+rVV10 the opening holds the atom 4.8 eV more tightly than the perfect sheet does, so getting away costs more than passing.", "energies": {"barrier_from_above_eV": {"r²SCAN+rVV10": 1.87, "HSE06+rVV10": 1.79, "rev-vdW-DF2": 1.93, "RPBE": 2.07}, "binding_energy_eV": {"r²SCAN+rVV10": 5.87, "HSE06+rVV10": 5.77, "rev-vdW-DF2": 5.46, "RPBE": 4.78}, "top_over_the_free_atom_eV": {"r²SCAN+rVV10": -4.0, "HSE06+rVV10": -3.98, "rev-vdW-DF2": -3.53, "RPBE": -2.71}, "deepest_minimum_over_the_solid_metal_eV": {"r²SCAN+rVV10": -2.14}, "top_over_the_solid_metal_eV": {"r²SCAN+rVV10": -0.27}, "deepest_minimum_over_an_adatom_on_the_perfect_sheet_eV": {"r²SCAN+rVV10": -4.8, "HSE06+rVV10": -4.63, "rev-vdW-DF2": -4.31, "RPBE": -4.13}, "top_over_an_adatom_on_the_perfect_sheet_eV": {"r²SCAN+rVV10": -2.93, "HSE06+rVV10": -2.84, "rev-vdW-DF2": -2.39, "RPBE": -2.06}}, "agreement": {"barrier_from_above": "The 4 functionals span 0.28 eV (15% of r²SCAN+rVV10's value), and agree on the sign.", "binding_energy": "The 4 functionals span 1.09 eV (19% of r²SCAN+rVV10's value), and agree on the sign.", "top_over_the_free_atom": "The 4 functionals span 1.29 eV (32% of r²SCAN+rVV10's value), and agree on the sign."}, "rates": {"about": "log₁₀ of the passages a second of an atom at the upper landing, by Arrhenius's law with an assumed, and not calculated, attempt frequency of 10¹³ per second. It leaves out getting away on the far side, and the atom's leaving by easier ways.", "at_100_C": {"r²SCAN+rVV10": -12.3, "HSE06+rVV10": -11.2, "rev-vdW-DF2": -13.1, "RPBE": -15.0, "spread_in_decades": 3.8}, "at_400_C": {"r²SCAN+rVV10": -1.0, "HSE06+rVV10": -0.4, "rev-vdW-DF2": -1.4, "RPBE": -2.5, "spread_in_decades": 2.1}}, "landing_from_above": {"height_A": 1.15, "nearest_neighbours_A": {"N": [1.84, 1.84, 1.85]}, "guest_hirshfeld_moment_muB": 0.75, "guest_bader_charge_e": 1.74, "largest_move_of_a_sheet_atom_A": 0.55, "cell_moment_muB": {"r²SCAN+rVV10": 0.98, "HSE06+rVV10": 1.0, "rev-vdW-DF2": 0.94, "RPBE": 0.96}, "work_function_of_the_upper_face_eV": 3.65}, "top_of_the_path": {"height_A": 0.0, "nearest_neighbours_A": {"N": [1.68, 1.68, 1.69]}, "guest_hirshfeld_moment_muB": 0.02, "guest_bader_charge_e": 2.49, "largest_move_of_a_sheet_atom_A": 0.56, "cell_moment_muB": {"r²SCAN+rVV10": 1.0, "HSE06+rVV10": 1.0, "rev-vdW-DF2": 0.76, "RPBE": 0.89}, "about_the_moments": "On the finer k-mesh r²SCAN+rVV10 gives the cell 0.76 μB, so these moments, and the splitting of any levels, come partly from the coarser one.", "work_function_of_the_upper_face_eV": 3.57, "energy_of_bending_the_sheet_alone_eV": 1.67}, "path": {"about": "From above to below, in r²SCAN+rVV10, without the finer mesh. Energies count from the landing from above, and the images' include the smearing's entropy.", "steps": [{"minimum_eV": 0.0, "height_A": 1.15, "nearest_neighbours_A": {"N": [1.84, 1.84, 1.85]}}, {"hop": "climbed", "top_eV": 1.81, "images_height_A": [1.15, 1.02, 0.0, -1.04, -1.15], "images_eV": [0.0, 0.29, 1.81, 0.19, 0.0], "images_cell_moment_muB": [1.0, 1.0, 1.0, 1.0, 1.0]}, {"minimum_eV": 0.0, "height_A": -1.15, "nearest_neighbours_A": {"N": [1.84, 1.84, 1.85]}}], "crosses_this_far_from_the_axis_A": 0.1}, "structures": {"about": "Cartesian positions in Å, from r²SCAN+rVV10, of the guest and of 24 of the sheet's atoms about its way.", "cell": [[14.728, 0.0, 0.0], [-7.364, 12.755, 0.0], [0.0, 0.0, 14.0]], "empty": ["N 1.30 -0.75 -0.04", "C -1.17 2.14 -0.05", "N -0.01 1.50 -0.17", "C -1.22 3.56 -0.01", "C 1.27 -2.08 0.02", "C 2.47 -2.84 0.02", "C 2.44 -0.06 -0.05", "C 3.70 -0.72 -0.03", "C 1.16 2.13 -0.10", "C 2.41 1.39 -0.09", "C 0.00 4.27 -0.02", "C 1.22 3.56 -0.03", "C 3.70 -2.13 0.00", "C 3.64 2.10 -0.06", "C -3.69 -0.72 0.01", "C -3.69 -2.13 0.02", "C -2.47 -2.83 0.03", "C -2.44 -0.05 0.07", "N -1.30 -0.74 0.20", "C -3.65 2.10 0.01", "C -2.41 1.39 0.01", "C 0.00 -4.20 0.05", "C -1.26 -2.08 0.10", "C 0.00 -2.78 0.07"], "landing_from_above": ["Al 0.01 0.00 1.37", "N 1.35 -0.78 0.38", "C -1.20 2.16 0.19", "N 0.00 1.56 0.37", "C -1.23 3.56 0.00", "C 1.27 -2.13 0.19", "C 2.47 -2.85 0.01", "C 2.48 -0.04 0.18", "C 3.70 -0.72 0.01", "C 1.21 2.16 0.18", "C 2.43 1.40 0.18", "C 0.00 4.27 -0.04", "C 1.23 3.56 0.01", "C 3.70 -2.13 -0.03", "C 3.66 2.11 0.06", "C -3.70 -0.72 0.05", "C -3.70 -2.13 0.01", "C -2.47 -2.85 0.05", "C -2.48 -0.04 0.21", "N -1.34 -0.77 0.40", "C -3.66 2.11 0.07", "C -2.43 1.40 0.19", "C 0.00 -4.23 0.06", "C -1.27 -2.13 0.21", "C 0.00 -2.80 0.19"], "top_of_the_path": ["Al 0.00 0.09 -0.11", "N 1.41 -0.81 0.10", "C -1.25 2.21 -0.37", "N 0.00 1.66 -0.71", "C -1.25 3.59 -0.21", "C 1.29 -2.17 0.16", "C 2.49 -2.87 0.13", "C 2.54 -0.03 -0.07", "C 3.74 -0.72 -0.02", "C 1.25 2.21 -0.37", "C 2.44 1.41 -0.20", "C 0.00 4.29 -0.20", "C 1.25 3.59 -0.21", "C 3.71 -2.14 0.07", "C 3.68 2.12 -0.11", "C -3.74 -0.72 -0.01", "C -3.71 -2.14 0.08", "C -2.49 -2.87 0.14", "C -2.53 -0.03 -0.06", "N -1.41 -0.80 0.11", "C -3.68 2.12 -0.11", "C -2.44 1.41 -0.20", "C 0.00 -4.25 0.18", "C -1.29 -2.17 0.16", "C 0.00 -2.81 0.19"]}, "run_times": ["relaxation with r²SCAN+rVV10 in our DFT code (2 atoms): 4 s on 8 vCPUs (AMD EPYC).", "starting structures, relaxed by the learned potential PET-MAD-S 1.6 (71 atoms): 63 s on 4 vCPUs (AMD EPYC).", "r²SCAN+rVV10 relaxations in our DFT code, with searches for lower electronic states, 7 runs (71 to 72 atoms): 146 to 316 s each on 16 vCPUs (AMD EPYC, Intel Xeon).", "a search for resting places and paths, by the learned potential PET-MAD-S 1.6 (72 atoms): 231 s on 8 vCPUs (Intel Xeon).", "r²SCAN+rVV10 climbing elastic band in our DFT code, with a search for lower electronic states at its top (72 atoms): 1,150 s on 16 vCPUs (AMD EPYC).", "single points in our DFT code, with searches for lower electronic states, by r²SCAN+rVV10, rev-vdW-DF2, RPBE, 4 runs (1 to 72 atoms): 305 to 549 s each on 16 vCPUs (AMD EPYC).", "HSE06+rVV10 single point in our DFT code, started from r²SCAN+rVV10's, with searches for lower electronic states, 4 runs (1 to 72 atoms): 32 to 49 s each on one H200.", "single points in our DFT code, with searches for lower electronic states, by r²SCAN+rVV10 (71 atoms): 160 s on 16 vCPUs (AMD EPYC).", "r²SCAN+rVV10 relaxation of the solid metal in our DFT code (1 atoms): 8 s on 8 vCPUs (AMD EPYC)."]}